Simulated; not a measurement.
{"formula": "NiSnCl6", "space_group": "P-31c", "property": "orbital make-up of the electronic states", "method": {"name": "r²SCAN+U+rVV10 (U = 2.4 eV on Ni), with Löwdin's projections of the states", "program": "our DFT code", "known_error": "In our tests on eleven compounds of Cr to Ni, VASP's U, which acts on other orbitals than our DFT code's, gave the d states 1 to 9 points more of the valence edge, in one made the lowest empty state another band's, and moved the d states' centre up by up to 0.4 eV and the anion's p down by up to 0.6 in the five where those were compared, while another choice of orbitals often changes a share by 10 to 60% of itself."}, "notes": ["Our DFT code projects the states on free atoms' orbitals, made orthogonal by Löwdin's method, and our own script averages over energy, so counts and shares are approximate.", "A shell's centre is the mean energy of the middle 80% of its filled states, over all its element's atoms, and its marks are the means around their 10% and 90% points. Its count includes its share of the bonds, so a formally empty shell has one too.", "Energies are from the valence-band top, and states are counted down to −12 eV, or −17 for Sn 5s, Sn 5p and Cl 3p. A shell may have gaps between its marks, so its centre is a mean and needn't be a level. Weight in a distant band can pull a mark far out, and the centre too.", "The U lowers the filled states of the shell that it acts on and raises the empty ones, so these figures depend on its size.", "The shares of the highest filled and the lowest empty state are means over any states that are degenerate with them. Those within 0.3 eV can differ, since a flatter band nearby can outweigh that state.", "The rest of the states lies in shells that aren't named, such as most elements' outer s, or in no orbital, as between the atoms. Most metals' empty p shells aren't projected on, so their neighbours' counts and shares take in part of that weight.", "These states are calculated without spin–orbit coupling, which would split Sn 5p.", "The remaining notes are on the crystal's structure and ground state.", "In our tests on five chlorides and bromides, the gap in r²SCAN with a U was up to 1.5 eV too narrow.", "r²SCAN+U+rVV10 can choose the wrong magnetic order, or give one to a crystal that really has none."], "values": {"filled_shells": {"Ni 3d": {"electrons_per_atom": 8.3, "centre_eV": -2.82, "lower_mark_eV": -4.7, "upper_mark_eV": -1.0}, "Sn 5s": {"electrons_per_atom": 1.1, "centre_eV": -7.92, "lower_mark_eV": -15.0, "upper_mark_eV": -5.8}, "Sn 5p": {"electrons_per_atom": 1.8, "centre_eV": null, "lower_mark_eV": null, "upper_mark_eV": -2.3}, "Cl 3p": {"electrons_per_atom": 5.4, "centre_eV": -1.7, "lower_mark_eV": -4.0, "upper_mark_eV": -0.4}}, "shares_within_0.3_eV_of_the_valence_band_top_percent": {"Cl 3p": 88, "Ni 3d": 11, "the rest": 1}, "shares_within_0.3_eV_of_the_conduction_band_bottom_percent": {"Ni 3d": 43, "Cl 3p": 33, "Sn 5s": 20, "the rest": 4}, "shares_of_the_highest_filled_state_percent": {"Cl 3p": 87, "Ni 3d": 12, "the rest": 1}, "shares_of_the_lowest_empty_state_percent": {"Cl 3p": 47, "Sn 5s": 44, "the rest": 8}}, "structure": {"cell": {"a": 6.148, "c": 11.67}, "sites": [["Ni", "2a", 0, 0, 0.25], ["Sn", "2c", "1/3", "2/3", 0.25], ["Cl", "12i", 0.0158, 0.3285, 0.1312]], "relaxed_in": "r²SCAN+U+rVV10 (U = 2.4 eV on Ni)", "starting_structure": "a calculated one, made by putting other elements into a structure from the Materials Project or the Crystallography Open Database and relaxing it with the learned potential PET-OMat"}, "ground_state": {"method": "r²SCAN+U+rVV10", "program": "our DFT code", "energy_above_hull_meV_per_atom": 0, "magnetic_order": "antiferromagnetic"}, "notes_on_the_results": {"notes": ["Part of Sn 5p lies far down, among the s bands, which pull its lower mark down to −14.3 eV, and can pull its centre too, which comes out at −7.20 eV, so neither is given as a value."]}, "run_times": {"this_property": ["Our DFT code, r²SCAN+U+rVV10 single point with density of states (16 atoms, 75 k-points, 605-point k-mesh for the density of states, spin-polarised): 62 s on 16 vCPUs (AMD EPYC)."]}}